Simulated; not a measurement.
{"formula": "Ti3As2", "space_group": "Pnma", "property": "orbital make-up of the electronic states", "method": {"name": "r²SCAN, with Löwdin's projections of the states", "program": "our DFT code", "known_error": "In our tests on 61 crystals, our DFT code and VASP agreed within 0.05 eV on a centre and 1 point on a share nine times in ten, but another choice of orbitals often changes a share by 10 to 60% of itself, and typically moves a centre by 0.1 eV, or by 0.3 for an early metal's d and 0.7 for a metal's p."}, "notes": ["Our DFT code projects the states on free atoms' orbitals, made orthogonal by Löwdin's method, and our own script averages over energy, so counts and shares are approximate.", "A shell's centre is the mean energy of the middle 80% of its filled states, over all its element's atoms, and its marks are the means around their 10% and 90% points. Its count includes its share of the bonds, so a formally empty shell has one too.", "Energies are from the Fermi level, and states are counted down to −17 eV. A shell may have gaps between its marks, so its centre is a mean and needn't be a level. Weight in a distant band can pull a mark far out, and the centre too.", "Densities of states are of both spins, and are converged to about 5%, except beside narrow peaks and in dips. Those at the Fermi level are averaged over about 0.1 eV, so beside a steep edge they take in its tail.", "The rest of the states lies in shells that aren't named, such as most elements' outer s, or in no orbital, as between the atoms. Most metals' empty p shells aren't projected on, so their neighbours' counts and shares take in part of that weight."], "caution": "The crystal's structure or ground state is in some doubt; see the notes after the results.", "values": {"filled_shells": {"Ti 3d": {"electrons_per_atom": 3.0, "centre_eV": -1.93, "lower_mark_eV": -5.6, "upper_mark_eV": -0.4}, "As 4s": {"electrons_per_atom": 1.5, "centre_eV": -11.89, "lower_mark_eV": -12.7, "upper_mark_eV": -10.1}, "As 4p": {"electrons_per_atom": 3.9, "centre_eV": -3.99, "lower_mark_eV": -5.7, "upper_mark_eV": -2.5}}, "states_at_the_fermi_level_per_eV_per_atom": 0.48, "mean_states_per_eV_per_atom_in_ranges_from_the_fermi_level": {"−1.5 to 0 eV": 0.79, "−0.3 to 0 eV": 0.48, "0 to 0.3 eV": 0.6, "0 to 1.5 eV": 0.87}, "shares_at_the_fermi_level_percent": {"Ti 3d": 91, "As 4p": 4, "the rest": 5}, "states_at_the_fermi_level_per_eV_per_atom_of_its_element": {"Ti 3d": 0.73, "As 4s": 0.006, "As 4p": 0.051}}, "structure": {"cell": {"a": 9.936, "b": 3.564, "c": 9.349}, "sites": [["Ti", "4c", 0.042, 0.25, 0.1239], ["Ti", "4c", 0.2156, 0.25, 0.7944], ["Ti", "4c", 0.3709, 0.25, 0.0713], ["As", "4c", 0.3062, 0.25, 0.4997], ["As", "4c", 0.4731, 0.25, 0.8226]], "relaxed_in": "r²SCAN", "starting_structure": "a calculated one from the Alexandria database"}, "ground_state": {"method": "r²SCAN", "program": "our DFT code", "energy_above_hull_meV_per_atom": 0, "magnetic_order": "antiferromagnetic"}, "notes_on_the_results": {"notes": ["Within 1.5 eV of the Fermi level the density of states, per eV and atom and averaged over about 0.1 eV, is highest (1.34) at the upper end of that range. Within 1.5 eV of the Fermi level it is lowest (0.34) at the lower end of that range.", "The remaining notes are on the crystal's structure and ground state.", "Only some starts reach its moments, and DFT often gives such a metal moments that the real one lacks, so this one's may not be real."]}, "run_times": {"this_property": ["Our DFT code, r²SCAN single point with density of states (20 atoms, 160 k-points, 882-point k-mesh for the density of states, spin-polarised): 4.2 min on 16 vCPUs (AMD EPYC)."]}}